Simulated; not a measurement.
{"material": "amorphous SiO₂/largely crystalline HfO₂ with an oxide layer of 50% Gd and 50% Tm", "family": "dipole layers between amorphous silica and largely crystalline hafnia", "design": {"dopant": "Tm", "codopant": "Gd", "share": 50}, "added_cations_1e14_per_cm2": {"Gd": 3.63, "Tm": 3.63}, "method": "Learned potentials made this structure. NEP89 quenched the two films, and PET-MAD relaxed them, and then, with every mass set to 25 u, melted the middle of the stack at 5000 K, held it at 3200 K for 4.5 ps, cooled it to 1400 K in 9 ps and then to 100 K, and relaxed it. r²SCAN in VASP at 420 eV (PAW, Γ point, dipole correction) then relaxed it for up to 12 steps, towards 0.12 eV/Å. Atoms tagged 0 stayed where the potentials put them, and those tagged 2 moved as one body. A threshold shift is the vacuum step of a blank, which is the same stack with a layer of HfO₂, less this stack's. The learned potential is poor for open 4f shells, so it melted Y in place of Gd, and only the DFT relaxation tells the two apart. There Gd is trivalent, with its 4f electrons held in the core, so their levels are left out of the gap. The learned potential is poor for open 4f shells, so it melted Lu in place of Tm, and only the DFT relaxation tells the two apart. There Tm is trivalent, with its 4f electrons held in the core, so their levels are left out of the gap. Our DFT code has no PAW file of Eu, Gd or Yb with 4f in the core, so VASP calculated these cells. The undoped ones are our DFT code's.", "check_against_measurements": "This method missed its check: for six elements, differences between mean shifts were 0.32 V off, where 0.25 was allowed and predicting no change gives 0.44. That supports a large change's direction, and not its size. The other quantities are unchecked. Measured with Gd alone, in other stacks: about −0.35 V from a cap of unknown dose, though +0.11 V without the gate's silicon overlayer (Caraveo-Frescas et al., Applied Physics Letters, 2012). No measured shift was compared for Tm.", "limits": "There is no silicon channel, gate metal or fixed charge, and the layer was put at the interface by hand. The potentials have no explicit long-range electrostatics. PET-MAD's energies favour large dipoles more than r²SCAN's do, so it probably exaggerates differences between layers. The slab's free faces can set its gap. The melt's height is fixed by an assumed volume for each oxide, which the added thickness mostly repeats.", "note": "This is one small glass. Its step scatters from glass to glass by 0.6 to 1.2 V, depending on the layer, so only the mean of many is a prediction. A state's shares are of its weight inside VASP's PAW spheres, and another division would give other shares.", "caution": "Some of these results are doubtful; see the notes after them.", "zero_of_the_shifts": "The blank only adds HfO₂ to HfO₂, which should shift nothing, yet its vacuum step lies 0.26 ± 0.05 V from that of the stack with no layer, for an unknown cause. So the zero of these shifts is unsure by about that much, and those from the blank were mostly more negative than the measured ones.", "threshold_shift_of_all_cells_V": {"mean": -0.281, "standard_error": 0.082, "cells": 128, "mean_from_the_stack_with_no_layer": -0.016}, "r2SCAN": {"vacuum_step_hafnia_less_silica_eV": -1.313, "slab_gap_eV": 3.935, "highest_filled_state_shares": {"O": 0.9, "Si": 0.0, "Hf": 0.01, "Tm": 0.04, "Gd": 0.04}, "lowest_empty_state_shares": {"O": 0.17, "Si": 0.01, "Hf": 0.71, "Tm": 0.04, "Gd": 0.07}, "threshold_shift_V": -0.052, "largest_force_left_eV_per_angstrom": 0.111, "dopants": {"Gd": {"effective_coordination_number": 4.8, "oxygen_bond_angstrom": 2.242, "share_of_its_oxygens_on_Si": 0.62, "share_of_its_oxygens_on_Hf": 0.31}, "Tm": {"effective_coordination_number": 4.8, "oxygen_bond_angstrom": 2.189, "share_of_its_oxygens_on_Si": 0.5, "share_of_its_oxygens_on_Hf": 0.5}}, "Si_O_Si_bridges": 36, "oxygens_on_one_Si": 24, "O_O_bonds": 0}, "structure_from_the_learned_potentials": {"cell_angstrom": [10.5, 10.5, 29.0], "elements": "O O O O O Si Si O Si Si Si Si O O O O O O Si O O O Si O Si Si O Si Si O O O O O O Si O O O O Si O O O O Si Si Si O O O Si Si Si O O O O O O O Si O O O Si O O Si Si O O Hf O O O Hf Hf O O O O Hf O O Hf O O Hf O Hf O O O Hf O O O O O Hf Hf O O O O O O O Hf O O O O O O O Hf Hf Hf Hf O O O O O Hf O O Hf Hf O O Hf Hf O O Hf Hf O Hf Hf O O O O O O O O O Tm O O Gd O Tm Gd Gd Tm Gd O O Tm", "tags": "00011101110100101100001110110011101000110001010010101100001001111000111112211211212111211122221112222112222221121112112221112222221211211211122111111111111111111111", "positions_angstrom": [[0.65, 7.372, 8.542], [7.923, 1.244, 8.771], [8.606, 9.774, 5.758], [6.829, 8.838, 13.695], [2.73, 0.391, 11.181], [7.449, 7.248, 9.908], [7.054, 9.508, 6.2], [2.494, 10.492, 18.363], [7.977, 2.836, 9.099], [10.102, 2.328, 18.988], [3.577, 5.791, 7.133], [5.333, 9.465, 13.661], [9.646, 9.429, 8.065], [1.666, 3.479, 5.206], [6.399, 8.373, 10.418], [0.365, 2.667, 7.304], [1.701, 5.524, 13.929], [2.197, 2.976, 12.712], [6.63, 6.561, 6.936], [2.725, 1.775, 6.827], [2.504, 6.864, 6.533], [7.392, 6.573, 8.38], [9.615, 2.395, 11.5], [0.456, 1.49, 11.068], [5.729, 3.907, 10.927], [6.426, 0.661, 8.508], [5.643, 0.395, 9.859], [6.921, 5.722, 12.597], [10.016, 9.482, 6.497], [9.395, 3.806, 5.433], [9.151, 3.132, 10.142], [8.874, 8.037, 10.028], [4.992, 0.788, 18.034], [0.58, 0.2, 6.314], [2.038, 5.498, 17.874], [1.262, 1.297, 7.317], [8.175, 3.65, 7.746], [7.003, 2.709, 5.506], [6.544, 3.163, 9.772], [3.556, 7.463, 10.227], [0.353, 3.848, 6.157], [1.536, 0.612, 8.746], [5.041, 6.431, 7.224], [4.437, 3.06, 11.505], [3.737, 4.37, 6.387], [0.954, 8.757, 16.527], [5.783, 1.675, 5.816], [3.136, 2.977, 5.822], [7.544, 6.232, 11.17], [4.432, 2.27, 5.089], [8.797, 1.094, 12.012], [7.929, 3.869, 6.159], [3.578, 5.908, 9.99], [1.828, 1.296, 10.188], [6.676, 9.743, 7.773], [6.801, 7.912, 6.031], [5.627, 1.62, 7.45], [6.175, 0.134, 5.374], [4.105, 8.63, 13.018], [0.434, 5.36, 6.774], [0.163, 8.031, 6.08], [10.262, 8.53, 9.303], [0.527, 9.217, 10.531], [6.735, 4.131, 12.19], [5.514, 0.129, 12.508], [0.928, 6.899, 6.987], [2.892, 5.455, 8.564], [7.207, 5.324, 6.049], [1.47, 1.025, 15.475], [2.842, 3.562, 11.385], [2.745, 5.171, 11.222], [2.352, 2.822, 10.013], [1.425, 5.198, 19.733], [1.497, 0.037, 21.898], [10.241, 8.142, 23.908], [3.955, 6.209, 15.755], [4.676, 4.81, 19.784], [3.244, 1.453, 22.382], [5.462, 6.144, 13.074], [10.241, 6.3, 20.264], [6.746, 0.084, 23.853], [4.538, 3.344, 18.159], [10.242, 6.702, 22.385], [6.936, 9.25, 19.184], [10.237, 8.042, 15.733], [8.395, 5.287, 19.838], [4.993, 7.816, 22.095], [3.553, 1.217, 20.286], [1.587, 9.458, 19.782], [9.333, 9.086, 13.104], [4.994, 9.29, 23.483], [8.504, 5.288, 21.899], [3.243, 0.084, 23.855], [8.49, 7.814, 22.097], [8.519, 7.982, 14.595], [0.659, 2.351, 15.229], [8.135, 6.077, 18.054], [6.74, 8.142, 23.911], [4.993, 2.568, 22.091], [6.745, 5.333, 23.854], [4.994, 4.039, 23.482], [6.602, 7.47, 18.234], [6.823, 6.658, 20.208], [10.246, 5.333, 23.858], [3.244, 5.334, 23.856], [3.244, 8.144, 23.909], [8.505, 0.036, 21.899], [1.496, 5.286, 21.899], [10.246, 0.082, 23.856], [3.91, 10.124, 16.738], [0.665, 10.36, 16.317], [8.494, 2.565, 22.096], [3.164, 6.268, 20.19], [10.051, 9.293, 19.755], [4.902, 10.192, 15.029], [1.493, 7.815, 22.098], [1.334, 8.187, 18.055], [0.506, 4.028, 14.16], [3.242, 6.704, 22.384], [6.741, 6.704, 22.385], [1.494, 9.289, 23.484], [1.01, 2.33, 18.234], [2.858, 3.727, 19.915], [4.699, 8.59, 17.854], [4.998, 0.041, 21.898], [10.246, 2.892, 23.906], [8.494, 9.288, 23.484], [6.742, 2.894, 23.908], [1.496, 2.565, 22.095], [1.496, 4.038, 23.484], [8.512, 10.461, 19.822], [3.246, 2.893, 23.908], [5.034, 6.052, 18.193], [4.929, 10.171, 19.827], [6.743, 1.455, 22.383], [9.898, 3.892, 19.395], [10.2, 1.361, 20.301], [8.497, 4.038, 23.483], [3.25, 6.976, 17.432], [6.669, 1.093, 20.24], [2.962, 2.067, 18.585], [10.245, 1.452, 22.382], [4.995, 5.289, 21.897], [3.412, 8.944, 20.312], [7.331, 7.592, 16.24], [4.53, 2.897, 14.511], [1.909, 0.386, 14.012], [8.73, 1.594, 18.388], [6.688, 4.032, 19.724], [9.889, 3.504, 12.593], [5.066, 5.21, 10.179], [3.788, 1.538, 13.27], [6.794, 3.71, 16.58], [9.83, 4.781, 15.476], [7.593, 9.854, 11.728], [7.975, 6.16, 13.826], [8.028, 5.297, 16.068], [4.722, 4.132, 16.083], [4.367, 9.353, 10.745], [6.599, 2.424, 18.344], [3.462, 6.587, 13.642], [2.551, 8.545, 16.002], [2.87, 1.386, 16.309], [0.496, 10.204, 12.378]]}, "structure_after_r2SCAN": {"cell_angstrom": [10.5, 10.5, 29.0], "elements": "O O O O O Si Si O Si Si Si Si O O O O O O Si O O O Si O Si Si O Si Si O O O O O O Si O O O O Si O O O O Si Si Si O O O Si Si Si O O O O O O O Si O O O Si O O Si Si O O Hf O O O Hf Hf O O O O Hf O O Hf O O Hf O Hf O O O Hf O O O O O Hf Hf O O O O O O O Hf O O O O O O O Hf Hf Hf Hf O O O O O Hf O O Hf Hf O O Hf Hf O O Hf Hf O Hf Hf O O O O O O O O O Tm O O Gd O Tm Gd Gd Tm Gd O O Tm", "tags": "00011101110100101100001110110011101000110001010010101100001001111000111112211211212111211122221112222112222221121112112221112222221211211211122111111111111111111111", "positions_angstrom": [[0.65, 7.372, 8.542], [7.923, 1.244, 8.771], [8.606, 9.774, 5.758], [6.723, 8.683, 13.625], [2.728, 0.44, 11.145], [7.428, 7.209, 9.894], [7.054, 9.508, 6.2], [2.329, 10.043, 18.097], [7.948, 2.835, 9.087], [9.942, 1.793, 18.733], [3.577, 5.791, 7.133], [5.244, 9.321, 13.57], [9.646, 9.429, 8.065], [1.666, 3.479, 5.206], [6.325, 8.284, 10.37], [0.365, 2.667, 7.304], [1.588, 5.396, 13.978], [2.126, 2.905, 12.695], [6.63, 6.561, 6.936], [2.725, 1.775, 6.827], [2.504, 6.864, 6.533], [7.392, 6.573, 8.38], [9.564, 2.357, 11.5], [0.398, 1.468, 11.04], [5.658, 3.83, 10.859], [6.426, 0.661, 8.508], [5.704, 0.368, 9.887], [6.884, 5.604, 12.503], [10.016, 9.482, 6.497], [9.395, 3.806, 5.433], [9.08, 3.124, 10.17], [8.834, 8.038, 10.016], [4.845, 0.325, 17.874], [0.58, 0.2, 6.314], [2.041, 4.964, 17.638], [1.262, 1.297, 7.317], [8.175, 3.65, 7.746], [7.003, 2.709, 5.506], [6.473, 3.131, 9.677], [3.467, 7.419, 10.215], [0.353, 3.848, 6.157], [1.536, 0.612, 8.746], [5.041, 6.431, 7.224], [4.368, 2.993, 11.429], [3.737, 4.37, 6.387], [0.847, 8.406, 16.34], [5.783, 1.675, 5.816], [3.136, 2.977, 5.822], [7.542, 6.153, 11.114], [4.432, 2.27, 5.089], [8.794, 1.024, 12.022], [7.929, 3.869, 6.159], [3.544, 5.87, 10.0], [1.776, 1.313, 10.184], [6.676, 9.743, 7.773], [6.801, 7.912, 6.031], [5.627, 1.62, 7.45], [6.175, 0.134, 5.374], [4.007, 8.532, 12.898], [0.434, 5.36, 6.774], [0.163, 8.031, 6.08], [10.234, 8.511, 9.297], [0.503, 9.203, 10.516], [6.699, 4.02, 12.099], [5.444, 0.022, 12.461], [0.928, 6.899, 6.987], [2.892, 5.455, 8.564], [7.207, 5.324, 6.049], [1.373, 0.739, 15.376], [2.787, 3.521, 11.387], [2.732, 5.142, 11.264], [2.254, 2.854, 9.994], [1.333, 4.672, 19.485], [1.348, -0.539, 21.643], [10.093, 7.566, 23.653], [3.911, 5.97, 15.629], [4.592, 4.317, 19.564], [3.096, 0.877, 22.127], [5.438, 6.054, 12.986], [10.122, 5.725, 20.015], [6.597, -0.492, 23.598], [4.445, 2.858, 18.037], [10.094, 6.126, 22.13], [6.789, 8.722, 19.024], [10.092, 7.732, 15.581], [8.258, 4.787, 19.588], [4.844, 7.24, 21.84], [3.341, 0.627, 20.065], [1.47, 9.06, 19.586], [9.195, 8.957, 13.052], [4.845, 8.714, 23.228], [8.356, 4.712, 21.644], [3.095, -0.492, 23.599], [8.342, 7.238, 21.842], [8.385, 7.789, 14.489], [0.588, 2.078, 15.121], [7.965, 5.651, 17.848], [6.591, 7.566, 23.656], [4.845, 1.992, 21.836], [6.596, 4.757, 23.599], [4.845, 3.463, 23.227], [6.444, 7.001, 18.031], [6.643, 6.109, 19.996], [10.098, 4.757, 23.603], [3.095, 4.759, 23.601], [3.096, 7.568, 23.654], [8.356, -0.54, 21.644], [1.347, 4.711, 21.644], [10.097, -0.494, 23.601], [3.752, 9.708, 16.571], [0.567, 10.022, 16.139], [8.345, 1.989, 21.841], [3.012, 5.747, 19.967], [9.936, 8.777, 19.51], [4.797, 10.031, 14.937], [1.344, 7.239, 21.843], [1.238, 7.743, 17.831], [0.481, 3.839, 14.158], [3.094, 6.128, 22.128], [6.593, 6.128, 22.13], [1.345, 8.713, 23.229], [0.893, 1.87, 18.057], [2.737, 3.216, 19.734], [4.569, 8.175, 17.656], [4.85, -0.535, 21.643], [10.097, 2.316, 23.651], [8.346, 8.712, 23.229], [6.593, 2.318, 23.652], [1.348, 1.989, 21.839], [1.348, 3.462, 23.228], [8.386, 9.919, 19.578], [3.097, 2.317, 23.653], [4.879, 5.607, 18.014], [4.815, 9.639, 19.592], [6.594, 0.879, 22.128], [9.634, 3.337, 19.111], [10.058, 0.828, 20.054], [8.348, 3.463, 23.228], [3.097, 6.592, 17.296], [6.552, 0.566, 20.006], [2.846, 1.605, 18.408], [10.096, 0.876, 22.127], [4.846, 4.713, 21.642], [3.262, 8.412, 20.007], [7.21, 7.299, 16.111], [4.479, 2.789, 14.283], [1.83, 0.146, 13.904], [8.61, 1.009, 18.106], [6.572, 3.525, 19.488], [9.818, 3.451, 12.612], [5.026, 5.174, 10.161], [3.674, 1.342, 13.194], [6.641, 3.345, 16.421], [9.776, 4.451, 15.512], [7.494, 9.815, 11.65], [7.963, 5.966, 13.722], [7.894, 4.938, 15.84], [4.52, 3.841, 16.012], [4.276, 9.325, 10.658], [6.492, 1.934, 18.085], [3.366, 6.456, 13.54], [2.431, 8.187, 15.784], [2.8, 1.074, 16.177], [0.306, 10.148, 12.361]]}, "notes_on_the_results": {"known_limit": "Where our DFT code holds a lanthanide's 4f shell in the core, it uses pslibrary's PAW files with an added f projector. That projector was set by agreement with VASP, so a repeat in VASP isn't wholly independent. "}, "run_times": ["melt and quench of 2 cells with the learned potential PET-MAD, 64 runs (164 atoms): 3,252 to 5,712 s each on 4 vCPUs (AMD EPYC, Intel Xeon).", "r²SCAN relaxation in VASP, 128 runs (164 atoms): 1,380 to 11,804 s each on 16 vCPUs (AMD EPYC, Intel Xeon).", "HSE06 single point in VASP, 4 runs (164 atoms): 1,364 to 2,276 s each on 16 vCPUs (AMD EPYC)."]}